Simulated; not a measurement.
{"formula": "ScHf2Rh", "space_group": "Immm", "property": "electric field gradients and quadrupole couplings", "method": {"name": "r²SCAN", "program": "dft", "known_error": "In our tests on 74 crystals, 83 quadrupole couplings of various elements lay typically 10% from the measured ones, and within 25% four times in five, though small ones can be far off."}, "notes": ["The gradients are for atoms at rest. Vzz is the tensor's principal value of largest size. A coupling is the size of eQVzz/h, for the isotope's tabulated quadrupole moment Q (Stone, IAEA, INDC(NDS)-0833, 2021).", "Spin–orbit coupling is left out, which can move the gradients at and beside Hf. In our tests it moved some heavy elements' by next to nothing, and Bi's in Bi₂Se₃ by over half."], "caution": "Some of these results are doubtful; see the notes after them.", "values": {"sites": {"Sc": {"Vzz_1e21_V_per_m2": 2.47, "asymmetry": 0.19, "Vzz_axis": "along a", "isotope": "45Sc", "quadrupole_coupling_size_MHz": 13.1, "highest_NQR_line_MHz": 2.81}, "Hf": {"Vzz_1e21_V_per_m2": 17.8, "asymmetry": 0.71, "isotope": "177Hf", "quadrupole_coupling_size_MHz": 1450, "highest_NQR_line_MHz": 294}, "Rh": {"Vzz_1e21_V_per_m2": -5.04, "asymmetry": 0.29}}}, "structure": {"cell": {"a": 3.344, "b": 4.843, "c": 9.826}, "sites": [["Sc", "2a", 0, 0, 0], ["Hf", "4j", 0.5, 0, 0.2845], ["Rh", "2c", 0.5, 0.5, 0]], "relaxed_in": "r²SCAN", "starting_structure": "a calculated one from the Alexandria database"}, "ground_state": {"method": "r²SCAN", "program": "dft", "energy_above_hull_meV_per_atom": 70, "magnetic_order": "none"}, "notes_on_the_results": {"notes": ["At Hf and Rh, a coarser mesh of k-points may change the gradient by up to a quarter, or by 0.04 × 10²¹ V/m² where it is small."]}, "run_times": {"this_property": ["r²SCAN single point with electric field gradients, 2 runs (4 atoms): 15 s (5,184 k-points) and 35 s (12,288 k-points) on 16 vCPUs (AMD EPYC)."]}}